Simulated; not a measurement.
{"formula": "C24H22Br6N4O2Pt", "space_group": "P-1", "property": "band gap under pressure", "method": {"name": "r²SCAN+rVV10, from cells of slightly less and more volume with the shape and atoms relaxed, at 0 K", "program": "dft", "known_error": "In our tests of r²SCAN on nine mostly stiff crystals without moments, the gap's dE/d ln V was on average 1.0 eV from the measured one and its dE/dP 7 meV per GPa, though a soft crystal's error per GPa can be many times that."}, "notes": ["Its molecules, chains or layers are only weakly bound to one another, so the modulus, and any slope per GPa, is rough.", "The slopes leave out spin–orbit coupling, which can change them.", "The remaining notes are on the crystal's structure and ground state.", "In a crystal of molecules, the gap in r²SCAN+rVV10 was typically 35 to 45% narrower than by G₀W₀ in our tests."], "caution": "Some of these results are doubtful; see the notes after them.", "values": {"gap_slope_with_pressure_meV_per_GPa": 11.3, "gap_slope_with_log_volume_eV": -0.17, "least_direct_gap_slope_with_log_volume_eV": 0.13, "hydrostatic_bulk_modulus_GPa": 14.6}, "structure": {"cell": {"a": 8.198, "b": 9.36, "c": 9.523, "alpha": 82.74, "beta": 72.39, "gamma": 76.35}, "sites": [["N", "2i", 0.3271, 0.2801, 0.4159], ["N", "2i", 0.4506, 0.26, 0.6616], ["H", "2i", 0.091, 0.6597, 0.2813], ["H", "2i", 0.11, 0.7707, 0.4971], ["H", "2i", 0.1443, 0.4336, 0.1457], ["H", "2i", 0.1968, 0.7418, 0.7283], ["H", "2i", 0.2517, -0.0295, 0.5713], ["H", "2i", 0.2911, 0.195, 0.2415], ["H", "2i", 0.3562, 0.0757, 0.4623], ["H", "2i", 0.3338, 0.5854, 0.904], ["H", "2i", 0.4196, 0.865, 0.1964], ["H", "2i", 0.4999, 0.1724, 0.5921], ["H", "2i", 0.4983, 0.6632, 0.0252], ["Pt", "1a", 0, 0, 0], ["C", "2i", 0.1571, 0.5537, 0.3186], ["C", "2i", 0.1877, 0.43, 0.2431], ["C", "2i", 0.1775, 0.6649, 0.5337], ["C", "2i", 0.2112, 0.542, 0.4471], ["C", "2i", 0.2256, 0.6498, 0.6601], ["C", "2i", 0.2719, 0.2951, 0.2966], ["C", "2i", 0.2985, 0.4014, 0.4904], ["C", "2i", 0.3153, 0.511, 0.7068], ["C", "2i", 0.3553, 0.3887, 0.6204], ["C", "2i", 0.368, 0.4916, 0.8367], ["C", "2i", 0.4592, 0.3568, 0.8758], ["C", "2i", 0.502, 0.2416, 0.7835], ["O", "2i", 0.3367, 0.9748, 0.4754], ["Br", "2i", 0.0392, 0.259, 0.9643], ["Br", "2i", 0.0516, 0.9807, 0.2467], ["Br", "2i", 0.3196, 0.9169, 0.8849]], "relaxed_in": "r²SCAN+rVV10", "starting_structure": "a measured one from the Crystallography Open Database"}, "ground_state": {"method": "r²SCAN+rVV10", "program": "dft", "energy_above_hull_meV_per_atom": 202, "band_gap_eV": 2.14, "band_gap_with_spin_orbit_eV": 2.05, "magnetic_order": "none"}, "notes_on_the_results": {"notes": ["With 2% less and more volume (steps of 0.02 in ln V), and the shape and atoms relaxed, the pressure changes by +0.31 and −0.27 GPa, which is a bulk modulus of 14.6 GPa. Each 1% of volume changes a by 0.62%, b by 0.17% and c by 0.24%, and the angles too.", "The r²SCAN+rVV10 gap changes by +3 meV when squeezed and by −3 meV when stretched, so dE/d ln V is −0.17 eV and dE/dP is 11.3 meV per GPa.", "The least direct gap changes by −3 meV when squeezed and by +2 meV when stretched, so its dE/d ln V is 0.13 eV and its dE/dP is −8.7 meV per GPa.", "A slope of under 1 eV in the volume is within the method's error, so even its sign is unsure."]}, "run_times": {"this_property": ["r²SCAN+rVV10 relaxation in a fixed cell, 11 runs (59 atoms, 72 k-points): from 50 s (1 step) to 3.7 min (9 steps) on 16 vCPUs (Intel Xeon), summing to 21 min.", "r²SCAN+rVV10 single point with band energies, 3 runs (59 atoms, 18 k-points, bands at 66 k-points): 39 s to 1.7 min each on 16 vCPUs (Intel Xeon), summing to 3.2 min.", "Together these used 6.5 vCPU-hours."]}}